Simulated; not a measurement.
{"step": "Ru(dmbd)(CO)* → Ru(CO)* + dmbd*", "abbreviations": {"dmbd": "2,3-dimethylbutadiene, C6H10"}, "face": "RuAl(100)", "about": "Part of a network of reactions for the thermal atomic layer deposition of RuAl on itself. The slab was cut from the crystal at rev-vdW-DF2's lattice (a = 2.993 Å), and is 8.8 Å thick, with its lowest 57% of atoms held and Al outermost. In rev-vdW-DF2 it had the lowest surface energy of 8 endings of 5 low-index faces that aren't polar, each in its smallest cell, at chemical potentials midway between those of the film's equilibria with its two neighbouring solids. In rev-vdW-DF2's tests of this slab with Cl, CO and an adatom, a finer k-mesh than the energies' moved an energy of adsorption by up to 0.02 eV (0.9%), a wider cell (where the site was the same) by 0.02 eV (0.9%), and more held layers by 0.02 eV (1.2%), where the percentages are of those energies' mean size.", "method": "Plane-wave PAW DFT in our DFT code. rev-vdW-DF2 made the structures and vibrations, from starts that learned potentials proposed, and r²SCAN+rVV10, optB88-vdW and RPBE are single points on those structures. optB88-vdW is close kin to rev-vdW-DF2, so their agreement shows little, and RPBE has no dispersion, so it binds large fragments too weakly. A star marks what is adsorbed. Each fragment is alone in its cell on a clean face, where a film that grows is crowded and rough. Energies are electronic, with no zero-point energy unless they say so. The slab is Al48Ru36, with its lowest 48 atoms held, in a cell of 1.07 nm² by 27.5 Å, with a dipole correction. Its k-mesh is 2×2 shifted for structures and 3×3 for energies, which are extrapolated from a Gaussian smearing of 0.2 eV. Each energy had a search for lower electronic states. rev-vdW-DF2's also tested for a magnet, and the other methods have spin only where it found one. Wavenumbers are with the slab held still, so by the reduced mass the stretch of a bond to one of its atoms is too low, by up to about half where that atom is much the lighter. Reactants and products are each at their lowest found, and apart, from runs that aren't among those timed here. Atoms count as bonded within 1.22 times the sum of their covalent radii plus 0.1 Å, and hollows of different stacking aren't told apart.", "search": "The learned potential PET-MAD began 32 scans, and refined the lowest. Another learned potential climbed from 32 copies of the lowest tops. DFT tried 3 of the lowest paths, and a lower one may exist. Moves between sites and conformers are taken to be faster than the step. One calculator jumped between all these structures, which is the likely cause of any warning on its trajectory's energy.", "known_errors": ["Against 15 barriers of small molecules on Ru, Rh, Ir and NiAl, derived from measurements (three are those of functionals that match molecular beams, one of them RPBE), the mean absolute error was 0.41 eV (46% of the mean size) in rev-vdW-DF2, 0.50 (55%) in r²SCAN+rVV10, 0.35 (39%) in optB88-vdW and 0.16 (18%) in RPBE. On average rev-vdW-DF2 put the 7 from the gas 0.56 eV (77%) too low, the 5 splittings on the surface 0.29 eV (31%) too low and the 3 recombinations 0.28 eV (22%) too high. In rev-vdW-DF2, 29 differences between them of over 0.2 eV (0.87 on average) were 58% off, and 86% had the right sign. So rev-vdW-DF2 missed our pass mark (0.2 eV and 25%, with differences under 50% off and 85% right in sign). RPBE met it. Trends between faces are barely tested. No measured case had a halogen, a precursor or a large ligand, or was on Mo or a silicide.", "In all 26 whole reactions that were checked against tabulated enthalpies (of metal halides, carbonyls and RuO₄), all four methods put the way from the gaseous precursor to the film too far uphill, by a mean 1.6 to 1.9 eV a molecule (47% to 57% of the mean size). Their spread doesn't show this error, and how it's shared among the steps is unknown.", "A random 162 steps were searched again on PET-MAD alone, about three times as hard and from another seed. In rev-vdW-DF2 its top was over 0.1 eV lower (about 14% of a typical barrier) in 24, and that much higher in 11. Only 10 of the lower ones were converged saddles that lead to the products, and those were at most 0.5 eV lower.", "As a test of the program alone, VASP made r²SCAN+rVV10 single points on the same structures for 1099 steps of smaller fragments without spin. Its barriers differed from our DFT code's by a mean 0.004 eV (0.6% of their mean size), and by at most 0.03."], "outcome": "On the lowest proposed path DFT couldn't converge this step's saddle, so the barrier is only an estimate, which may be too high or too low. The top is no stationary point: DFT relaxed it with its reacting coordinates held where PET-MAD's path was highest, and with springs on any other bond within the adsorbate that was about to part. Its distances from the slab were held too, as a first relaxation slid away from that point or was otherwise unsound. ", "reaction_energy_eV": {"rev-vdW-DF2": 0.87, "r²SCAN+rVV10": 1.35, "optB88-vdW": 0.66, "RPBE": 0.75, "range": "0.69 eV, 76% of their mean size (0.69 eV without RPBE)", "signs": "agree"}, "in_rev-vdW-DF2": {"apart": {"Ru(dmbd)(CO)*": "Ru to 4 Al and 1 Ru; C to 1 Al (×2)", "Ru(CO)*": "Ru to 4 Al and 1 Ru", "dmbd*": "C to 1 Al (×2)"}, "at_the_top": {"bonds_to_the_slab_Å": {"Ru1–Al(s)": [2.46, 2.48, 2.64, 2.65], "Ru1–Ru(s)": [2.99], "C2–Al(s)": [2.04], "C11–Al(s)": [2.04]}, "own_bonds_Å": {"C2–C5": 1.5, "C5–C6": 1.52, "C5–C10": 1.4, "C10–C11": 1.5, "C10–C14": 1.52, "Ru1–C18": 1.87, "C18–O19": 1.18}, "bader_charge_e": -3.0, "bader_charges_e": {"Ru1": -1.15, "C2": -0.6, "C5": -0.08, "C6": 0.02, "C10": -0.07, "C11": -0.6, "C14": 0.03, "C18": 0.69, "O19": -1.14}, "work_function_eV": {"clean": 3.36, "with_it": 4.03}, "d_band_centre_of_the_bonded_atoms_when_clean_eV": -1.24, "largest_move_of_a_slab_atom_Å": 0.28, "wavenumbers_cm-1": "29i 33 60 72 86 90 140 142 153 159 201 225 267 294 304 330 379 383 469 500 501 510 552 595 613 715 883 956 967 971 1000 1021 1034 1078 1123 1170 1219 1346 1357 1377 1401 1409 1414 1422 1437 1497 1856 2851 2868 2885 2893 2942 2944 2965 2967 3020 3039", "structure_Å": "Ru1 0.00 0.00 1.54; C2 -0.78 -3.73 2.24; H3 0.13 -4.27 2.53; H4 -1.63 -4.27 2.71; C5 -0.74 -2.34 2.79; C6 0.42 -2.07 3.73; H7 0.52 -1.03 4.07; H8 0.29 -2.70 4.64; H9 1.38 -2.38 3.28; C10 -1.91 -1.58 2.81; C11 -3.17 -2.16 2.24; H12 -4.03 -1.54 2.54; H13 -3.33 -3.17 2.69; C14 -2.14 -0.44 3.79; H15 -2.77 0.35 3.34; H16 -2.70 -0.84 4.66; H17 -1.23 0.03 4.16; C18 0.75 1.37 2.55; O19 1.24 2.20 3.23; Ru(s) 0.19 0.29 -1.43; Al(s) -0.23 2.22 0.11; Al(s) -1.94 -0.04 0.03; Al(s) 0.70 -1.82 0.01; Al(s) 2.12 0.66 0.12; Al(s) -1.01 -4.14 0.25; Al(s) -3.44 -2.52 0.25"}}, "run_times": ["a search for a fragment's poses with the learned potential PET-MAD (103 atoms): 1,207 s on 16 vCPUs (AMD EPYC).", "a search for a step's saddles with the learned potential PET-MAD (103 atoms): 2,158 s on 16 vCPUs (AMD EPYC).", "rev-vdW-DF2 search for a saddle and its ends in our DFT code, with the learned potential PET-MAD choosing the steps, 2 runs (103 atoms): 745 to 1,998 s each on 16 vCPUs (AMD EPYC).", "rev-vdW-DF2 relaxation of a slab in our DFT code (84 atoms): 28 s on 16 vCPUs (AMD EPYC).", "rev-vdW-DF2 single point on a slab in our DFT code, with a search for lower electronic states, 3 runs (84 to 103 atoms): 16 to 367 s each on 16 vCPUs (AMD EPYC).", "r²SCAN+rVV10 single point on a slab in our DFT code, with a search for lower electronic states, 2 runs (84 to 103 atoms): 105 to 189 s each on 16 vCPUs (AMD EPYC).", "optB88-vdW single point on a slab in our DFT code, with a search for lower electronic states, 2 runs (84 to 103 atoms): 30 to 70 s each on 16 vCPUs (AMD EPYC).", "RPBE single point on a slab in our DFT code, with a search for lower electronic states, 2 runs (84 to 103 atoms): 25 to 63 s each on 16 vCPUs (AMD EPYC).", "searches for saddles and their ends with a learned potential, and not DFT (103 atoms): 12 s on one shared H100.", "rev-vdW-DF2 relaxation of a held top in our DFT code, with the learned potential PET-MAD choosing the steps (103 atoms): 95 s on 16 vCPUs (AMD EPYC).", "rev-vdW-DF2 force constants of an adsorbate by finite differences in our DFT code, 4 runs (103 atoms): 550 to 633 s each on 16 vCPUs (AMD EPYC)."]}